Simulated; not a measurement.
{"formula": "CoVO4", "space_group": "C2/m", "property": "electric field gradients and quadrupole couplings", "method": {"name": "r²SCAN+U (U = 2.3 eV on Co and 1 eV on V)", "program": "dft", "known_error": "In our tests on 74 crystals, none a known magnet or with a U, 83 quadrupole couplings lay typically 10% from the measured ones, but small ones can be far off, and in four salts with nearly degenerate d orbitals Fe's Mössbauer splittings were mostly 1.6 to 3 times too large."}, "notes": ["The gradients are for atoms at rest. Vzz is the tensor's principal value of largest size. A coupling is the size of eQVzz/h, for the isotope's tabulated quadrupole moment Q (Stone, IAEA, INDC(NDS)-0833, 2021). A site's number counts its element's sites in the structure's order.", "The remaining notes are on the crystal's structure and ground state.", "In a compound of low-spin Fe, Co or Ni without moments, the gap in r²SCAN+U can be too wide as well as too narrow."], "caution": "Some of these results are doubtful; see the notes after them.", "values": {"sites": {"Co": {"Vzz_1e21_V_per_m2": -1.59, "asymmetry": 0.66, "isotope": "59Co", "quadrupole_coupling_size_MHz": 16.2, "highest_NQR_line_MHz": 3.31}, "V": {"Vzz_1e21_V_per_m2": -2.92, "asymmetry": 0.12, "Vzz_axis": "at 54° to its shortest bond (to O)", "isotope": "51V", "quadrupole_coupling_size_MHz": 3.67, "highest_NQR_line_MHz": 0.785}, "O1": {"Vzz_1e21_V_per_m2": -4.79, "asymmetry": 0.84, "isotope": "17O", "quadrupole_coupling_size_MHz": 2.96, "highest_NQR_line_MHz": 0.805}, "O2": {"Vzz_1e21_V_per_m2": 3.76, "asymmetry": 0.32, "isotope": "17O", "quadrupole_coupling_size_MHz": 2.33, "highest_NQR_line_MHz": 0.684}, "O3": {"Vzz_1e21_V_per_m2": -5.65, "asymmetry": 0.63, "isotope": "17O", "quadrupole_coupling_size_MHz": 3.5, "highest_NQR_line_MHz": 0.983}, "O4": {"Vzz_1e21_V_per_m2": -8.85, "asymmetry": 0.1, "isotope": "17O", "quadrupole_coupling_size_MHz": 5.48, "highest_NQR_line_MHz": 1.64}}}, "structure": {"cell": {"a": 11.616, "b": 3.671, "c": 6.273, "beta": 107.87}, "sites": [["Co", "4i", 0.2071, 0, 0.3221], ["V", "4i", 0.1023, 0, 0.7349], ["O", "4i", 0.0506, 0, 0.3465], ["O", "4i", 0.147, 0, 0.0087], ["O", "4i", 0.2604, 0, 0.6405], ["O", "4i", 0.3673, 0, 0.3121]], "relaxed_in": "r²SCAN+U (U = 2.3 eV on Co and 1 eV on V)", "starting_structure": "a calculated one from the Alexandria database"}, "ground_state": {"method": "r²SCAN+U", "program": "dft", "energy_above_hull_meV_per_atom": 38, "magnetic_order": "none"}, "notes_on_the_results": {"notes": ["By Löwdin's projections, V's d orbitals hold 3.18 electrons, and dxy + dx²−y² − (dxz + dyz)/2 − dz² is −0.10, with z along the axis of Vzz. These counts move charge from anions to cations, so they compare only between sites with like neighbours, and to about 0.03 electron. A positive imbalance makes Vzz more positive, but uneven p orbitals, which aren't counted, often outweigh it.", "Where the asymmetry is near 1, Vzz's sign and axis say little."]}, "run_times": {"this_property": ["r²SCAN+U single point with electric field gradients (12 atoms, 288 k-points): 29 s on 4 vCPUs (AMD EPYC).", "r²SCAN+U single point (12 atoms, 288 k-points): 45 s on 4 vCPUs (Intel Xeon).", "Together these used 4.9 vCPU-minutes."]}}